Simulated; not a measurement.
{"formula": "Mg2HfSn", "space_group": "P4/mmm", "property": "optical response and colour of a metal", "method": {"name": "r²SCAN", "program": "dft", "known_error": "In our tests on 21 metals, its reflectance near 633 nm missed the measured one by 4 percentage points in the median, but by 19 to 28 in copper, TiN and AuAl₂, and in an earlier test by 38 in VN."}, "notes": ["The spectrum is that of independent particles, without local fields or spin–orbit coupling. The free electrons' damping isn't calculated, but taken as 0.1 eV. The transitions between bands are smeared by 0.1 eV, and their lifetimes, which would smooth peaks and dips, are left out.", "A reflectance is a flat surface's at normal incidence, and the colour is that of its mirror reflection in daylight. They and ε are means over polarisations. The film is free-standing and has that mean ε, and the sunlight is AM1.5G. The sphere is far smaller than the wavelength, and a value for a range is a mean over photon energy.", "The lowest plasmon is taken as the first energy at which ε₁ rises through zero with an ε₂ under 2, or under 5 if that zero is sharp. The strongest peak of energy loss can lie far higher. Over 8 eV ε₁ often grazes zero, so the plasmon can be many eV wide, and another zero could have counted. Its energy hasn't been tested against measurement."], "structure": {"cell": {"a": 4.319, "c": 4.479}, "sites": [["Mg", "2e", 0, 0.5, 0.5], ["Hf", "1a", 0, 0, 0], ["Sn", "1c", 0.5, 0.5, 0]], "relaxed_in": "r²SCAN", "starting_structure": "a calculated one from the Alexandria database"}, "values": {"unscreened_plasma_energy_of_free_electrons_eV": 5.1, "least_unscreened_plasma_energy_over_polarisations_eV": 4.59, "polarisation_of_plasmon_and_onset": "across c", "lowest_plasmon_eV": 13.79, "interband_onset_eV": null, "reflectance_percent": {"450 nm": 49, "550 nm": 50, "633 nm": 51, "650 nm": 51}, "permittivity_at_633_nm": {"ε1": 0.55, "ε2": 17}, "interband_ε2": {"0.5 eV": 23, "0.75 eV": 19, "1 eV": 18, "1.25 eV": 18, "1.5 eV": 21, "2 eV": 17, "3 eV": 14, "5 eV": 9.4}, "colour_CIELAB": {"L*": 76, "a*": 1, "b*": 1, "C*": 1}, "sunlight_absorbed_by_an_opaque_piece_percent": 45, "daylight_through_a_10_nm_film_percent": 27, "width_of_hyperbolic_range_eV": 0.0, "absorption_of_a_small_sphere_in_water_um2_per_um3": {"400 to 700 nm": 15, "700 to 1350 nm": 6.6}, "mean_interband_ε2_from_800_to_2500_nm": 19}, "ground_state": {"method": "r²SCAN", "program": "dft", "energy_above_hull_meV_per_atom": 82, "magnetic_order": "none"}, "notes_on_the_results": {"notes": ["The free electrons' plasma energy is 5.10 eV (5.3 across c and 4.6 along c). The plasmon is given for light polarised across c, where the crystal conducts best. That polarisation's ε₁ first rises through zero at 2.56 eV, but with an ε₂ of 14 that is too damped to count as a plasmon. The lowest zero that is sharp, or has little loss, is the plasmon at 13.79 eV.", "For light polarised across c, the ε₂ of the transitions between bands is already over 1 at 0.3 eV, the lowest energy that is looked at, so no onset is given. A clear window, in which it stays under 1 just above the plasmon, is looked for only where the plasmon lies under 5 eV.", "At 633 nm, by axis, ε is −3.0 + 19i across c and 7.7 + 13i along c. Depending on the polarisation, it reflects 56% across c and 41% along c, a contrast of 15 points.", "The absorption of a small sphere of it in water has no strong, clear peak between 0.5 and 5 eV, but rises to 54 μm² per μm³ by 5 eV. The sphere's plasmon needs ε₁ near −3.5 and a small ε₂.", "From 1.09 eV to 2.55 eV, ε₁ is negative for one polarisation and positive for another, and that is the widest of several such stretches. But to count as hyperbolic it has to be larger in size than ε₂ in both, and no such range is 0.05 eV wide. Within that stretch it comes nearest at 1.16 eV, where ε is −5.1 + 23i across c and 2.7 + 12i along c."]}, "run_times": {"this_property": ["r²SCAN single point with independent-particle optics (4 atoms, 686 k-points, 62 bands, k·p interpolation between the k-points): 22 s on 4 vCPUs (AMD EPYC)."]}}